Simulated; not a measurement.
{"fragment": "CHCNC", "formula": "C3HN", "face": "Ru(10-15)", "about": "Part of a network of reactions for the thermal atomic layer deposition of Ru on itself. The slab was cut from the crystal at rev-vdW-DF2's lattice (a = 2.711, c = 4.276 Å), and is 7.2 Å thick, with its lowest 50% of atoms held. It has narrow (0001) terraces, between steps of both close-packed sorts. In rev-vdW-DF2's tests of this slab with Cl, CO and an adatom, a finer k-mesh than the energies' moved an energy of adsorption by up to 0.01 eV (0.6%), a wider cell (where the site was the same) by 0.01 eV (0.6%), and more held layers by 0.13 eV (7.0%), where the percentages are of those energies' mean size.", "method": "Plane-wave PAW DFT. rev-vdW-DF2 made the structures and vibrations, from starts that learned potentials proposed, and r²SCAN+rVV10, optB88-vdW and RPBE are single points on those structures. optB88-vdW is close kin to rev-vdW-DF2, so their agreement shows little, and RPBE has no dispersion, so it binds large fragments too weakly. A star marks what is adsorbed. Each fragment is alone in its cell on a clean face, where a film that grows is crowded and rough. Energies are electronic, with no zero-point energy unless they say so. The slab is Ru80, with its lowest 40 atoms held, in a cell of 1.35 nm² by 22.5 Å, with a dipole correction. Its k-mesh is 2×2 shifted for structures and 3×3 for energies, which are extrapolated from a Gaussian smearing of 0.2 eV. Each energy had a search for lower electronic states. rev-vdW-DF2's also tested for a magnet, and the other methods have spin only where it found one. Free molecules and solids were relaxed in rev-vdW-DF2 too, in cells and meshes of their own, and each method has one cutoff for them and the slab. Atoms count as bonded within 1.22 times the sum of their covalent radii plus 0.1 Å, and hollows of different stacking aren't told apart. Wavenumbers are with the slab held still, so by the reduced mass the stretch of a bond to one of its atoms is too low, by up to about half where that atom is much the lighter.", "search": "The learned potential PET-MAD relaxed 112 starts, which were made by docking it at random sites. It then tried 64 changes to the lowest. Another learned potential relaxed 144 more starts. DFT relaxed 5 of the proposed structures.", "known_errors": ["Against 9 binding energies of H, O and small molecules on Ru, Rh and Ir, derived from measurements, the mean absolute error was 0.33 eV (29% of the mean size) in rev-vdW-DF2, 0.49 (43%) in r²SCAN+rVV10, 0.33 (29%) in optB88-vdW and 0.29 (25%) in RPBE. In rev-vdW-DF2, all of them were too strong. RPBE's error is mostly that of NH₃ and two alkanes, which it binds too weakly or not at all. In rev-vdW-DF2, 7 differences between them of over 0.2 eV (0.61 on average) were 25% off, and 100% had the right sign. So rev-vdW-DF2 missed our pass mark (0.2 eV and 25%, with differences under 50% off and 85% right in sign). Trends between faces are barely tested. No measured case had a halogen, a precursor or a large ligand, or was on Mo or a compound.", "A random 75 early fragments were searched again, about three times as hard and from another seed. In rev-vdW-DF2 that found a state over 0.1 eV lower (3% of a mean formation energy) in 6 of them, by at most 0.8 eV. The larger ones among them had had about 50 to 65 starts on PET-MAD, where later ones have 112."], "first_starts_that_became_something_else_on_PET-MAD": {"cyclo[C(CH)CN]*": 1}, "formation_energy_eV": {"reaction": "3 CH4(g) + NH3(g) → CHCNC* + 7 H2(g)", "rev-vdW-DF2": 3.78, "r²SCAN+rVV10": 4.22, "optB88-vdW": 3.97, "RPBE": 5.42, "range": "1.64 eV, 38% of their mean size (0.44 eV without RPBE)", "signs": "agree"}, "in_rev-vdW-DF2": {"bonded": "C to 3 Ru (×2); N to 2 Ru; C to 2 Ru", "bonds_to_the_slab_Å": {"C1–Ru(s)": [2.0, 2.04, 2.1], "N2–Ru(s)": [2.14, 2.19], "C3–Ru(s)": [2.1, 2.27, 2.53], "C4–Ru(s)": [2.09, 2.13]}, "own_bonds_Å": {"C1–N2": 1.41, "N2–C3": 1.43, "C3–C4": 1.45, "C4–H5": 1.1}, "bader_charge_e": -1.3, "bader_charges_e": {"C1": -0.11, "N2": -0.97, "C3": 0.06, "C4": -0.33, "H5": 0.06}, "work_function_eV": {"clean": 4.87, "with_it": 4.86}, "d_band_centre_of_the_bonded_atoms_when_clean_eV": -1.47, "largest_move_of_a_slab_atom_Å": 0.14, "wavenumbers_cm-1": "234 339 369 414 456 487 524 556 622 680 857 1002 1029 1124 2974", "poses_and_their_eV_above_it_on_the_structures_mesh": [["C to 3 Ru (×2); N to 2 Ru; C to 2 Ru", 0.0], ["C to 3 Ru; N to 1 Ru; C to 2 Ru (×2)", 0.1], ["C to 1 Ru; C to 2 Ru (×2)", 0.28], ["C to 3 Ru; C to 2 Ru (×2)", 0.29]], "structure_Å": "C1 0.00 0.00 -0.01; N2 0.79 -1.03 0.54; C3 0.25 -2.35 0.40; C4 1.12 -3.50 0.61; H5 0.83 -4.21 1.40; Ru(s) 0.29 1.45 -1.42; Ru(s) 0.57 -1.28 -1.57; Ru(s) -1.89 -0.15 -0.65; Ru(s) 2.88 -0.98 -0.13; Ru(s) 0.82 -4.00 -1.44; Ru(s) -1.52 -2.81 -0.63; Ru(s) 3.06 -3.68 -0.13"}, "run_times": ["a search for a fragment's poses with the learned potential PET-MAD (85 atoms): 415 s on 16 vCPUs (Intel Xeon).", "relaxations with a learned potential, and not DFT (85 atoms): 31 s on one shared H100.", "rev-vdW-DF2 relaxation of a slab, 6 runs (80 to 85 atoms): 45 to 318 s each on 16 vCPUs (AMD EPYC, Intel Xeon).", "rev-vdW-DF2 single point on a slab, with a search for lower electronic states, 4 runs (80 to 85 atoms): 29 to 1,049 s each on 16 vCPUs (AMD EPYC, Intel Xeon).", "r²SCAN+rVV10 single point on a slab, with a search for lower electronic states, 2 runs (80 to 85 atoms): 156 to 609 s each on 16 vCPUs (AMD EPYC, Intel Xeon).", "optB88-vdW single point on a slab, with a search for lower electronic states, 2 runs (80 to 85 atoms): 54 to 87 s each on 16 vCPUs (AMD EPYC, Intel Xeon).", "RPBE single point on a slab, with a search for lower electronic states, 2 runs (80 to 85 atoms): 37 to 48 s each on 16 vCPUs (AMD EPYC).", "rev-vdW-DF2 force constants of an adsorbate by finite differences in the DFT code (85 atoms): 650 s on 16 vCPUs (AMD EPYC)."]}